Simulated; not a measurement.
{"formula": "Mn2Si", "space_group": "Pnma", "property": "electric field gradients and quadrupole couplings", "method": {"name": "r²SCAN", "program": "dft", "known_error": "In our tests on 74 crystals, none a known magnet or with a U, 83 quadrupole couplings lay typically 10% from the measured ones, but small ones can be far off, and in four salts with nearly degenerate d orbitals Fe's Mössbauer splittings were mostly 1.6 to 3 times too large."}, "notes": ["The gradients are for atoms at rest. Vzz is the tensor's principal value of largest size. A coupling is the size of eQVzz/h, for the isotope's tabulated quadrupole moment Q (Stone, IAEA, INDC(NDS)-0833, 2021). A site's number counts its element's sites in the structure's order.", "The gradients are those of the magnetic state, whose order, uneven filling of the orbitals or slight distortion can give a site a gradient or an asymmetry that the structure's symmetry forbids. Where it makes a site's atoms differ, the largest is given. An NQR line leaves out the hyperfine field of that order, which would split it.", "The remaining notes are on the crystal's structure and ground state.", "r²SCAN can give a metal moments that are too large, or that the real one lacks, and can choose the wrong order.", "r²SCAN's large moments on Mn made several metals' volumes over 5% too large in our tests."], "caution": "Some of these results are doubtful; see the notes after them.", "structure": {"cell": {"a": 5.061, "b": 3.921, "c": 7.485}, "sites": [["Mn", "4c", 0.0832, 0.25, 0.1885], ["Mn", "4c", 0.154, 0.25, 0.54], ["Si", "4c", 0.2038, 0.25, 0.8619]], "relaxed_in": "r²SCAN", "starting_structure": "a calculated one from the Open Quantum Materials Database"}, "values": {"sites": {"Mn1": {"Vzz_1e21_V_per_m2": -1.78, "asymmetry": 0.5, "Vzz_axis": "at 55° to its shortest bond (to Si)", "isotope": "55Mn", "quadrupole_coupling_size_MHz": 14.2, "highest_NQR_line_MHz": 4.08}, "Mn2": {"Vzz_1e21_V_per_m2": 2.13, "asymmetry": 0.9, "Vzz_axis": "towards a neighbouring Si", "isotope": "55Mn", "quadrupole_coupling_size_MHz": 17.0, "highest_NQR_line_MHz": 4.58}, "Si": {"Vzz_1e21_V_per_m2": 3.18, "asymmetry": 0.02}}}, "ground_state": {"method": "r²SCAN", "program": "dft", "energy_above_hull_meV_per_atom": 78, "magnetic_order": "ferromagnetic"}, "notes_on_the_results": {"notes": ["By Löwdin's projections, Mn1's d orbitals hold 5.85 electrons, and dxy + dx²−y² − (dxz + dyz)/2 − dz² is −0.01, with z along the axis of Vzz; Mn2's d orbitals hold 5.95 electrons, and dxy + dx²−y² − (dxz + dyz)/2 − dz² is +0.07, with z along the axis of Vzz. These counts move charge from anions to cations, so they compare only between sites with like neighbours, and to about 0.03 electron. A positive imbalance makes Vzz more positive, but uneven p orbitals, which aren't counted, often outweigh it.", "At Si, a coarser mesh of k-points may change the gradient by up to a quarter, or by 0.04 × 10²¹ V/m² where it is small.", "Where the asymmetry is near 1, Vzz's sign and axis say little."]}, "run_times": {"this_property": ["r²SCAN single point with electric field gradients, 2 runs (12 atoms, spin-polarised): 25 s (600 k-points) and 56 s (1,188 k-points) on 16 vCPUs (AMD EPYC).", "r²SCAN single point (12 atoms, 600 k-points, spin-polarised): 28 s on 16 vCPUs (AMD EPYC).", "Together these used 29 vCPU-minutes."]}}